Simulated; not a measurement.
{"formula": "TeO2", "space_group": "Pbca", "property": "refractive index and optical absorption", "method": {"name": "r²SCAN+rVV10 by independent particles, moved to HSE06's gap, without excitons, local fields, phonons or spin–orbit coupling", "program": "dft", "known_error": "In our tests on 54 crystals with direct gaps over 1.2 eV, it missed the refractive index measured below the gap by 3% on average, while Abbe numbers were about a quarter too high, and absorption near the edge was often only half the measured."}, "notes": ["Local fields would lower the index and the absorption most for light polarised perpendicular to its layers. In our tests on four layered semiconductors, that index less the one within the layers was 0.2 to 0.6 too high, so a large birefringence may be half the real one, and a small one many times too small or of the wrong sign. If p, d or f levels of Te form a band edge, spin–orbit coupling mixes them, which can brighten a weak or forbidden transition, though not one that parity forbids, and can shrink the spread between polarisations.", "The onsets share the error of HSE06's gap. In our tests on 150 semiconductors to which it gave 1 to 4 eV, HSE06 missed the measured gap by 0.3 eV on average, and was up to about 1 eV too narrow in ionic ones.", "The remaining notes are on the crystal's structure and ground state.", "A real form can lie above another if it is made at high pressure or temperature. DFT can also misrank two forms, as r²SCAN puts rutile above anatase, and hcp Co above bcc.", "The gap in r²SCAN+rVV10 is typically 20 to 30% too narrow, by our tests."], "caution": "Some of these results are doubtful; see the notes after them.", "structure": {"cell": {"a": 5.358, "b": 5.611, "c": 12.159}, "sites": [["Te", "8c", 0.0205, 0.123, 0.1177], ["O", "8c", 0.139, 0.1697, 0.9715], ["O", "8c", 0.2137, 0.0808, 0.6666]], "relaxed_in": "r²SCAN+rVV10", "starting_structure": "a measured one from the Crystallography Open Database"}, "values": {"refractive_index_at_long_wavelengths": 2.2, "electronic_permittivity": 4.85, "refractive_index_at_589_nm": 2.29, "refractive_index_at_589_nm_by_polarisation": {"along a": 2.26, "along b": 2.43, "along c": 2.18}, "birefringence_at_long_wavelengths": 0.203, "birefringence_at_589_nm": 0.256, "abbe_number": 18, "onset_of_direct_absorption_at_1_per_μm_eV": 3.56, "onset_above_band_gap_eV": 0.27, "onset_of_direct_absorption_at_10_per_μm_eV": 4.18, "direct_absorption_at_589_nm_per_μm": 0, "efficiency_of_an_ideal_solar_cell_0.5_μm_thick_by_direct_absorption_percent": 1.0}, "measured": ["Measured on TeO2 (alpha, tetragonal paratellurite, P41212): electronic permittivity 5.38 (single crystal, along c, 300 K, FT-IR reflectance).", "Measured: refractive index 2.18 (tellurite, orthorhombic, at 671 nm).", "Measured: size of the birefringence 0.35 (tellurite, single crystal, at 671 nm)."], "ground_state": {"method": "r²SCAN+rVV10", "program": "dft", "energy_above_hull_meV_per_atom": 7, "magnetic_order": "none"}, "notes_on_the_results": {"notes": ["Every transition is moved up by 0.73 eV, which makes the least direct gap 3.29 eV, as in HSE06. That is also its band gap.", "The transition across r²SCAN+rVV10's least direct gap, at Γ, is forbidden or nearly so: its Kane energy 2|p|²/m is under 0.01 eV. The first transition at that point whose mean Kane energy is 1 eV or more lies 0.30 eV higher.", "Some polarisation reaches 1 per μm at 3.54 eV, and at 3.97 eV all of them do, a spread of 0.42 eV. By axis, it is first reached at 3.97 eV along a, 3.54 eV along b and 3.85 eV along c.", "Up to 10 eV, the mean ε₂, smoothed, has a peak of 7.8 at 6.2 eV.", "Spin–orbit coupling, which is left out, narrows the least direct gap by 0.08 eV, and may move the onsets by as much.", "The remaining notes are on the crystal's structure and ground state.", "The crystal lies 7 meV per atom above another structure of this formula, a measured one (COD 1530871) in space group P4_32_12, whose strongest bonds, judged by their lengths, form a three-dimensional network."]}, "run_times": {"this_property": ["HSE06 single point with band energies (24 atoms, 24 k-points, bands at 1 k-point): 2.3 min on 16 vCPUs (AMD EPYC).", "r²SCAN+rVV10 single point with independent-particle optics, 2 runs (24 atoms, 48 k-points): 55 s (1 k-point for the optics, 39 empty bands) and 18 min (77 empty bands) on 4 vCPUs (Intel Xeon).", "Together these used 1.9 vCPU-hours."]}}